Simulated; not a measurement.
{"formula": "Fe4Ru8Ga3Ge", "space_group": "R-3m", "property": "plasma frequency and Fermi velocity", "method": {"name": "r²SCAN", "program": "The DFT code and BoltzTraP2 26.3.1", "known_error": "In our tests on 28 metals, its plasma frequencies missed the measured ones by 13% in the median and were mostly too high, most of all in the magnets Fe and FeSn, at 1.7 and 2.6 times the measured."}, "notes": ["BoltzTraP2 interpolated the bands from 1909 irreducible k-points. The sums over the Fermi surface are at 300 K, without spin–orbit coupling. The plasma frequency is Drude's, unscreened. All electrons are taken to have one mean free path λ, which isn't calculated. Correlations that make electrons heavier are left out.", "These are the figures of the magnetic order that is given, and can change much with that order.", "The remaining notes are on the crystal's structure and ground state.", "r²SCAN can give a metal moments that are too large, or that the real one lacks, and can choose the wrong order."], "values": {"plasma_frequency_eV": 3.88, "rms_fermi_velocity_1e5_m_per_s": 3.85, "resistivity_times_mean_free_path_1e-16_ohm_m2": 13.5, "lowest_plasma_frequency_eV": 2.41, "highest_plasma_frequency_eV": 4.43, "resistivity_times_mean_free_path_along_best_axis_1e-16_ohm_m2": 10.4, "resistivity_times_mean_free_path_along_worst_axis_1e-16_ohm_m2": 33.9}, "structure": {"cell": {"a": 4.204, "c": 41.357}, "sites": [["Fe", "6c", 0, 0, 0.1241], ["Fe", "6c", 0, 0, 0.3749], ["Ru", "6c", 0, 0, 0.0626], ["Ru", "6c", 0, 0, 0.1868], ["Ru", "6c", 0, 0, 0.3125], ["Ru", "6c", 0, 0, 0.4381], ["Ga", "3a", 0, 0, 0], ["Ga", "6c", 0, 0, 0.2499], ["Ge", "3b", 0, 0, 0.5]], "relaxed_in": "r²SCAN", "starting_structure": "a calculated one, made by putting other elements into a structure from the Materials Project or the Crystallography Open Database and relaxing it with the learned potential PET-OMat"}, "ground_state": {"method": "r²SCAN", "program": "dft", "energy_above_hull_meV_per_atom": 0, "magnetic_order": "antiferromagnetic"}, "notes_on_the_results": {"notes": ["The plasma frequency is 4.43 eV in the ab plane and 2.41 along c, with a root mean square of 3.88. On their own k-mesh, these sums have 0.51 states per eV and atom at the Fermi level.", "The resistivity times λ is 10.4 × 10⁻¹⁶ Ω m² in the ab plane and 33.9 along c, with a harmonic mean of 13.5."]}, "run_times": {"this_property": ["r²SCAN single point with band energies, 14 runs (16 atoms, 1,024 k-points, spin-polarised): from 56 s (bands at 49 k-points) to 2.3 min (bands at 381 k-points) on 16 vCPUs (AMD EPYC), summing to 27 min.", "BoltzTraP2, band interpolation and Boltzmann transport, 5 runs (16 atoms, 24 bands): from 4 s (49 irreducible k-points) to 30 s (1,909 irreducible k-points) on 4 vCPUs (AMD EPYC), summing to 53 s.", "Together these used 7.4 vCPU-hours."]}}